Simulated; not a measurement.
{"formula": "SrTe", "space_group": "Pm-3m", "property": "effective masses", "method": {"name": "r²SCAN+rVV10 without spin–orbit coupling or phonons, as the bare bands' conductivity masses, averaged over each edge's carriers at 300 K", "program": "The DFT code and BoltzTraP2 26.3.1", "known_error": "In our tests against HSE06 with spin–orbit coupling, r²SCAN's mean masses were 8% off for the electrons of 12 semiconductors and 13% off for the holes of nine, which were mostly too light."}, "notes": ["The distance to the next band is the least at one k-point, among the states within 0.1 eV of the edge.", "The remaining notes are on the crystal's structure and ground state.", "A real form can lie above another if it is made at high pressure or temperature. DFT can also misrank two forms, as r²SCAN puts rutile above anatase, and hcp Co above bcc.", "Without spin–orbit coupling, a narrow gap in r²SCAN+rVV10 of a compound of Sb, Te, Hg or Tl can be too wide as well as too narrow."], "structure": {"cell": {"a": 4.052}, "sites": [["Sr", "1a", 0, 0, 0], ["Te", "1b", 0.5, 0.5, 0.5]], "relaxed_in": "r²SCAN+rVV10", "starting_structure": "a calculated one from the Materials Project"}, "values": {"electron_mass_mₑ": 0.38, "electron_density_of_states_mass_mₑ": 0.79, "effective_density_of_conduction_states_at_300_K_per_cm3": 1.8e+19, "conduction_bottom_at": "M", "distance_to_the_next_conduction_band_eV": 2.51, "hole_mass_mₑ": 0.3, "hole_density_of_states_mass_mₑ": 0.81, "effective_density_of_valence_states_at_300_K_per_cm3": 1.8e+19, "valence_top_at": "M", "distance_to_the_next_valence_band_eV": 2.9}, "ground_state": {"method": "r²SCAN+rVV10", "program": "dft", "energy_above_hull_meV_per_atom": 250, "magnetic_order": "none"}, "notes_on_the_results": {"notes": ["The remaining notes are on the crystal's structure and ground state.", "The crystal lies 250 meV per atom above another structure of this formula, one from the Materials Project in space group Fm-3m."]}, "run_times": {"this_property": ["r²SCAN+rVV10 single point with band energies, 6 runs (2 atoms, 128 k-points): from 6 s (bands at 106 k-points) to 10 s (bands at 320 k-points) on 4 vCPUs (AMD EPYC), summing to 45 s.", "BoltzTraP2, band interpolation and Boltzmann transport (2 atoms, 3 bands, 390 irreducible k-points): 32 s on 4 vCPUs (Intel Xeon).", "Together these used 5.1 vCPU-minutes."]}}